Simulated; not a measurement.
{"formula": "Y8CS3", "space_group": "R-3m", "property": "electric field gradients and quadrupole couplings", "method": {"name": "r²SCAN+rVV10", "program": "dft", "known_error": "These runs use the DFT code's usual PAW data, as the ground state did."}, "notes": ["The gradients are for atoms at rest. Vzz is the tensor's principal value of largest size. A coupling is the size of eQVzz/h, for the isotope's tabulated quadrupole moment Q (Stone, IAEA, INDC(NDS)-0833, 2021). A site's number counts its element's sites in the structure's order.", "The gradients are those of the magnetic state, whose order, uneven filling of the orbitals or slight distortion can give a site a gradient or an asymmetry that the structure's symmetry forbids. Where it makes a site's atoms differ, the largest is given. An NQR line leaves out the hyperfine field of that order, which would split it."], "caution": "Some of these results are doubtful; see the notes after them.", "structure": {"cell": {"a": 7.559, "c": 18.341}, "sites": [["Y", "6c", 0, 0, 0.2478], ["Y", "18h", 0.1529, 0.8471, 0.0814], ["C", "3a", 0, 0, 0], ["S", "9e", 0.5, 0, 0]], "relaxed_in": "r²SCAN+rVV10", "starting_structure": "a calculated one from the Alexandria database"}, "values": {"sites": {"Y1": {"Vzz_1e21_V_per_m2": -0.84, "asymmetry": 0.0}, "Y2": {"Vzz_1e21_V_per_m2": -4.15, "asymmetry": 0.49}, "C": {"Vzz_1e21_V_per_m2": -0.11, "asymmetry": 0.0}, "S": {"Vzz_1e21_V_per_m2": 0.87, "asymmetry": 0.61, "Vzz_axis": "at 49° to its shortest bond (to Y)", "isotope": "33S", "quadrupole_coupling_size_MHz": 1.47, "highest_NQR_line_MHz": 0.778}}}, "ground_state": {"method": "r²SCAN+rVV10", "program": "dft", "energy_above_hull_meV_per_atom": 56, "magnetic_order": "antiferromagnetic"}, "notes_on_the_results": {"notes": ["At Y1, Y2 and C, a coarser mesh of k-points may change the gradient by up to a quarter, or by 0.04 × 10²¹ V/m² where it is small.", "The remaining notes are on the crystal's structure and ground state.", "Only some starts reach its moments, and DFT often gives such a metal moments that the real one lacks, so this one's may not be real."]}, "run_times": {"this_property": ["r²SCAN+rVV10 single point with electric field gradients (12 atoms, 9×9×9 k-mesh, spin-polarised): 3.1 min on 4 vCPUs (Intel Xeon).", "r²SCAN+rVV10 single point with electric field gradients on a coarser k-mesh as a check (12 atoms, 7×7×7 k-mesh, spin-polarised): 4.5 min on 4 vCPUs (Intel Xeon).", "Together these used 30 vCPU-minutes."]}}